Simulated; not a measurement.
{"formula": "CsAuNpTe3", "space_group": "Cmcm", "property": "magnetic ordering temperature, exchange couplings and magnons", "method": {"name": "r²SCAN linear response, with a classical Monte Carlo", "program": "The DFT code and UppASD 6.0.2", "known_error": "Our tests had too few crystals with such spins to give its error."}, "notes": ["These values belong to the calculated collinear order, which may well not be the real one, and another order would have others.", "The spins are turned slightly, with all the electrons free to relax, and the energy is mapped on E = −Σ J e·e over pairs of unit vectors, so a positive J favours parallel spins.", "The response is on a k-mesh of 45 points, with 252 empty bands and a smearing of 0.05 eV.", "The Curie–Weiss temperature is much rougher than an ordering temperature, and can have the wrong sign where couplings compete.", "With the same couplings, quantum spins S would have mean-field and Curie–Weiss temperatures (S + 1)/S times as large as these classical ones.", "The remaining notes are on the crystal's structure and ground state.", "A partly filled 5f shell has several states in r²SCAN, and a calculation can end in one that is up to 0.1 eV per atom above the lowest, with another gap and another ranking of the magnetic orders.", "The ground state's moments on neptunium are the spins alone, without the orbital moments that spin–orbit coupling brings. The real moments on neptunium, and their order, may be quite different, or they may vanish.", "With moments on an open 5f shell, the gap in r²SCAN+rVV10 was typically one to two thirds of HSE06's in our tests, both without spin–orbit coupling, which may narrow them.", "r²SCAN+rVV10 can choose the wrong magnetic order, or give one to a crystal that really has none."], "caution": "Some of these results are doubtful; see the notes after them.", "values": {"neel_temperature_K": null}, "structure": {"cell": {"a": 4.411, "b": 16.692, "c": 11.406}, "sites": [["Cs", "4c", 0, 0.2502, 0.25], ["Au", "4c", 0, 0.5385, 0.25], ["Np", "4a", 0, 0, 0], ["Te", "4c", 0, 0.9362, 0.25], ["Te", "8f", 0, 0.3747, 0.5464]], "relaxed_in": "r²SCAN+rVV10", "starting_structure": "a calculated one from the Open Quantum Materials Database"}, "ground_state": {"method": "r²SCAN+rVV10", "program": "dft", "energy_above_hull_meV_per_atom": 0, "magnetic_order": "antiferromagnetic", "kind_of_order_is_decided_in_this_method": false}, "notes_on_the_results": {"notes": ["Because of the f moments of Np, none of the figures below is given as a value.", "In this calculation it is an insulator. Its spins are Np 3.12 μB, with what they induce around them. Spin–orbit coupling is left out, and the functional describes the f moments of Np badly, so what follows may be far from the truth.", "The chief couplings in meV, each with the first atom's number of such neighbours and how their spins lie: Np–Np −2.51 (2 at 4.41 Å, opposed), −0.82 (2 at 5.70 Å, opposed), +0.28 (4 at 7.21 Å, parallel), −2.28 (2 at 8.82 Å, parallel), −0.18 (4 at 10.65 Å, half opposed). They are chosen by strength, number and nearness, and the strongest left out is Np–Np −0.37 (2 at 11.41 Å, parallel).", "All of one atom's couplings add up to: Np +3.80 meV. In such a sum each counts as positive where it favours this order. The model fades them out between 7 and 14 Å, and each sum is of the faded ones, though the chief couplings are given whole. In the model, parallel spins lie 7.0 meV per spin above this order, with the structure held.", "Cooled in UppASD, the model ends in a spiral or canted state, 1.5 meV per spin below this order. That gain is 43.7% of the cooled state's energy. In that state the Np–Np pairs at 4.41 Å that are opposed in this order have a mean cosine of −0.42, and the Np–Np pairs at 8.82 Å that are parallel in this order have a mean cosine of −0.65.", "In a classical Monte Carlo (UppASD) the cooled state orders at 12 K, against 26 K in mean field. That state isn't the collinear order that was calculated. Couplings from small turns may not hold so far from the calculated order, so they suggest only that turning some spins would lower it. The Curie–Weiss temperature is −39 K for these classical spins.", "In our tests this response put near neighbours' couplings up to about 4 meV too far in favour of the order that it started from. With couplings as weak as these, that can decide whether the order is stable, and raise its temperature and its magnons' energies and speeds.", "The remaining notes are on the crystal's structure and ground state.", "The magnetic order is undecided, since the states that were compared may fill their orbitals differently.", "In rougher runs, whose k-points may differ, another magnetic order lies only 1.3 meV per Np above the one that is given, and has a gap in r²SCAN+rVV10 that is about 0.3 eV narrower.", "An earlier run with moments ended about 21 meV per atom below the ground state that is given, in a state of the electrons that the final runs didn't find again. So the crystal's energy is probably too high by about that, and the differences between its magnetic orders are in doubt.", "The ground state's band edges weren't searched for again with spin–orbit coupling, so its gap with that may be too wide."]}, "run_times": {"this_property": ["r²SCAN single point (24 atoms, 20 k-points, spin-polarised, light settings): 81 s on 16 vCPUs (Intel Xeon).", "r²SCAN single point with exchange couplings (24 atoms, 45 k-points, spin-polarised): 22 min on 32 vCPUs (Intel Xeon).", "UppASD, classical Heisenberg Monte Carlo temperature scan with the model's ground state (4 spins and 100 couplings per cell, supercells of some thousands of spins): 18 s on 16 vCPUs (Intel Xeon).", "Together these used 12 vCPU-hours."]}}